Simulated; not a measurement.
{"formula": "FePt0.75Pd0.25", "space_group": "P4/mmm", "property": "random alloy", "of": {"alloy": "FePt1-xPdx", "x": 0.25}, "method": {"name": "r²SCAN on a special quasirandom cell of 64 atoms, at 0 K and without the entropy of mixing", "program": "The DFT code, and icet 4.0 for the arrangement", "known_error": "We have no test on such alloys, and in our tests on eight alloys of two metals, the mixing energy missed the measured or fitted one by 17 meV per atom on average, and by 48 in Cu–Au."}, "notes": ["The cell's spins were started in the ferromagnetic order that was found for FePt, but any on Pd as they lie in FePd. No other start was tried, so a lower state may exist, and a real alloy's spins may be disordered. The mixing energy is taken from each end member's own lowest state, which for FePd is ferromagnetic.", "In our tests on metals, r²SCAN made strong magnets' moments 14% too large on average, and gave moments to many that have no magnetic order, which can also shift a mixing energy.", "Spin–orbit coupling is left out, though it is strong on Pt, and can change or remove the moments, and with them the order and any gap.", "The distances are means over each shared site's 12 nearest atoms.", "r²SCAN puts the magnetic metals Cr, Fe and Co too low in energy beside many of their compounds, so one that has been made can seem unstable, most of all where that element is among its competing phases. In our tests, the formation energies of CoSb, Co₂P, Zr₂Co, HfCo₂, FeGe, FeSi and Cr₃Si lay about 0.1 to 0.2 eV per atom above measured ones, but those of Pt's alloys with Cr or Fe (CrPt₃, FePt, FePt₃ and Fe₃Pt) lay about as far below."], "values": {"mixing_energy_meV_per_atom": -5.8, "interaction_parameter_eV_per_shared_site": -0.062, "formation_energy_eV_per_atom": -0.291, "net_spin_moment_μB_per_atom": 1.79, "mean_sizes_of_spin_moments_in_atomic_spheres_μB": {"Fe": 3.29, "Pd": 0.38, "Pt": 0.43}, "density_g_per_cm3": 13.69, "volume_Å3_per_atom": 13.87, "volume_above_vegards_law_percent": 0.2, "mean_nearest_neighbour_distances_Å": {"Fe–Pt": 2.68, "Fe–Pd": 2.69, "Pt–Pt": 2.74, "Pt–Pd": 2.74, "Pd–Pd": 2.72}}, "structure": {"cell": {"a": 2.737, "c": 3.706}, "sites": [["Fe", "1a", 0, 0, 0], [{"Pt": 0.75, "Pd": 0.25}, "1d", 0.5, 0.5, 0.5]], "relaxed_in": "r²SCAN", "starting_structure": "one between the relaxed FePt and FePd, both begun in the structure of FePt, which is a measured one from the Crystallography Open Database"}, "ground_state": {"method": "r²SCAN", "program": "dft", "energy_above_hull_meV_per_atom": 1}, "notes_on_the_results": {"notes": ["Among measured and predicted phases the hull is of FePt (P4/mmm) and Fe2PdPt (Cmmm), and lies 7 meV per atom below the end members in this structure, from which the mixing energy is taken.", "The mixing energy takes the end members on the cell's own k-points, and would be −5.7 meV per atom with them on their usual meshes. In our tests on small cells of metals, the k-points left errors of up to 4 meV per atom in the mixing energy.", "The structure is the supercell's average, in FePt's symmetry, and the atoms lie up to 0.13 Å from its sites. A learned potential took the relaxation's first steps, and DFT finished it.", "The formation energy is relative to ferromagnetic bcc Fe, fcc Pd (ferromagnetic in r²SCAN, unlike the real metal; the moments lower it by about 10 meV per atom) and fcc Pt.", "Another structure of this formula, one from Alexandria in space group Pmmm, lies 2 meV per atom above the crystal, which counts as a tie, and has nearly the same volume."]}, "run_times": {"this_property": ["r²SCAN single point, 26 runs: from 3 s (2 atoms, 294 k-points, spin-polarised) to 49 s (4 atoms, 1,296 k-points, spin-polarised, light settings) on 4 vCPUs, summing to 7.0 min.", "r²SCAN single point, 4 runs (spin-polarised): from 13 s (8 atoms, 648 k-points, light settings) to 55 s (2 atoms, 3,840 k-points) on 16 vCPUs, summing to 2.2 min.", "r²SCAN single point (8 atoms, 648 k-points, spin-polarised, light settings): 5 s on one H100 GPU.", "r²SCAN single point (64 atoms, 120 k-points, spin-polarised): 1.9 h on 32 vCPUs (AMD EPYC).", "r²SCAN relaxation, 8 runs (spin-polarised): from 15 s (4 atoms, 686 k-points, 2 steps) to 2.2 min (4 atoms, 640 k-points, 8 steps) on 4 vCPUs, summing to 6.2 min.", "r²SCAN relaxation, 7 runs (spin-polarised): from 25 s (2 atoms, 7,436 k-points, 5 steps) to 4.6 h (64 atoms, 48 k-points, 7 steps) on 16 vCPUs, summing to 4.7 h.", "r²SCAN single point with band energies, 2 runs (2 atoms, bands at 603 k-points, spin-polarised): 26 s (7,776 k-points) and 32 s (7,514 k-points) on 4 vCPUs.", "r²SCAN single point with density of states (2 atoms, 5,324 k-points, spin-polarised): 51 s on 4 vCPUs (Intel Xeon Platinum 8375C).", "r²SCAN+SOC single point with density of states (2 atoms, 5,324 k-points): 25 s on 16 vCPUs (Intel Xeon).", "The learned potential PET-OMat, first guess at the structure, which DFT may not use (2 atoms): 10 s on 4 vCPUs (Intel Xeon).", "The learned potential PET-OMat, relaxations of the shaken end members, with the choice of their supercell (64 atoms): 20 s on 4 vCPUs (Intel Xeon).", "icet and the learned potential PET-OMat, search for a special quasirandom structure, and its relaxation to start DFT from (64 atoms): 24 s on 4 vCPUs (Intel Xeon).", "Together these used 139 vCPU-hours and 5 s of an H100.", "Of these, the runs added for a random alloy's supercell (methods run: r²SCAN, a learned potential) used 138 vCPU-hours and 5 s of an H100.", "A calculation may also rest on runs that weren't added for it.", "Its runs, timed or not, include those on its pure end members."]}}